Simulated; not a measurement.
{"formula": "Ta3BC2", "space_group": "I4/mmm", "property": "orbital make-up of the electronic states", "method": {"name": "r²SCAN, with Löwdin's projections of the states", "program": "our DFT code", "known_error": "In our tests on 61 crystals, our DFT code and VASP agreed within 0.05 eV on a centre and 1 point on a share nine times in ten, but another choice of orbitals often changes a share by 10 to 60% of itself, and typically moves a centre by 0.1 eV, or by 0.3 for an early metal's d and 0.7 for a metal's p."}, "notes": ["Our DFT code projects the states on free atoms' orbitals, made orthogonal by Löwdin's method, and our own script averages over energy, so counts and shares are approximate.", "A shell's centre is the mean energy of the middle 80% of its filled states, over all its element's atoms, and its marks are the means around their 10% and 90% points. Its count includes its share of the bonds, so a formally empty shell has one too.", "Energies are from the Fermi level, and states are counted down to −17 eV. A shell may have gaps between its marks, so its centre is a mean and needn't be a level. Weight in a distant band can pull a mark far out, and the centre too.", "Densities of states are of both spins, and are converged to about 5%, except beside narrow peaks and in dips. Those at the Fermi level are averaged over about 0.1 eV, so beside a steep edge they take in its tail.", "The rest of the states lies in shells that aren't named, such as most elements' outer s, or in no orbital, as between the atoms. Most metals' empty p shells aren't projected on, so their neighbours' counts and shares take in part of that weight.", "These states are calculated without spin–orbit coupling, which would split Ta 5d."], "values": {"filled_shells": {"Ta 5d": {"electrons_per_atom": 3.7, "centre_eV": -4.64, "lower_mark_eV": null, "upper_mark_eV": -1.4}, "B 2p": {"electrons_per_atom": 2.6, "centre_eV": -3.73, "lower_mark_eV": -6.7, "upper_mark_eV": -1.3}, "C 2p": {"electrons_per_atom": 3.4, "centre_eV": -4.81, "lower_mark_eV": -7.0, "upper_mark_eV": -2.0}}, "states_at_the_fermi_level_per_eV_per_atom": 0.3, "mean_states_per_eV_per_atom_in_ranges_from_the_fermi_level": {"−1.5 to 0 eV": 0.24, "−0.3 to 0 eV": 0.29, "0 to 0.3 eV": 0.31, "0 to 1.5 eV": 0.33}, "shares_at_the_fermi_level_percent": {"Ta 5d": 66, "C 2p": 20, "B 2p": 9, "the rest": 5}, "states_at_the_fermi_level_per_eV_per_atom_of_its_element": {"Ta 5d": 0.4, "B 2p": 0.16, "C 2p": 0.18}}, "structure": {"cell": {"a": 3.18, "c": 13.533}, "sites": [["Ta", "2a", 0, 0, 0], ["Ta", "4e", 0, 0, 0.3324], ["B", "2b", 0, 0, 0.5], ["C", "4e", 0, 0, 0.1677]], "relaxed_in": "r²SCAN", "starting_structure": "a calculated one from the Alexandria database"}, "ground_state": {"method": "r²SCAN", "program": "our DFT code", "energy_above_hull_meV_per_atom": 54, "magnetic_order": "none"}, "notes_on_the_results": {"notes": ["Part of Ta 5d lies far down, among the s bands, which pull its lower mark down to −9.8 eV, so that isn't given as a value.", "Within 1.5 eV of the Fermi level the density of states, per eV and atom and averaged over about 0.1 eV, is highest (0.44) at the upper end of that range. Within 1.5 eV of the Fermi level it is lowest (0.12) at −1.30 eV."]}, "run_times": {"this_property": ["Our DFT code, r²SCAN single point with density of states (6 atoms, 11×11×11 k-mesh, 21×21×21 k-mesh for the density of states): 11 s on 16 vCPUs (AMD EPYC)."]}}